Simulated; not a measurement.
{"formula": "CoAu3Zn4", "space_group": "P4/mmm", "property": "plasma frequency and Fermi velocity", "method": {"name": "r²SCAN", "program": "The DFT code and BoltzTraP2 26.3.1", "known_error": "In our tests on 28 metals, its plasma frequencies missed the measured ones by 13% in the median and were mostly too high, most of all in the magnets Fe and FeSn, at 1.7 and 2.6 times the measured."}, "notes": ["BoltzTraP2 interpolated the bands from 576 irreducible k-points. The sums over the Fermi surface are at 300 K, without spin–orbit coupling. The plasma frequency is Drude's, unscreened. All electrons are taken to have one mean free path λ, which isn't calculated. Correlations that make electrons heavier are left out.", "These are the figures of the magnetic order that is given, and can change much with that order.", "The remaining notes are on the crystal's structure and ground state.", "r²SCAN puts the magnetic metals Cr, Fe and Co too low in energy beside many of their compounds, so one that has been made can seem unstable, most of all where that element is among its competing phases.", "r²SCAN can give a metal moments that are too large, or that the real one lacks, and can choose the wrong order."], "structure": {"cell": {"a": 3.058, "c": 12.616}, "sites": [["Co", "1a", 0, 0, 0], ["Au", "1b", 0, 0, 0.5], ["Au", "2g", 0, 0, 0.2353], ["Zn", "2h", 0.5, 0.5, 0.1045], ["Zn", "2h", 0.5, 0.5, 0.3678]], "relaxed_in": "r²SCAN", "starting_structure": "a calculated one from the Alexandria database"}, "values": {"plasma_frequency_eV": 6.39, "rms_fermi_velocity_1e5_m_per_s": 9.76, "resistivity_times_mean_free_path_1e-16_ohm_m2": 12.3, "lowest_plasma_frequency_eV": 5.04, "highest_plasma_frequency_eV": 6.97, "resistivity_times_mean_free_path_along_best_axis_1e-16_ohm_m2": 10.5, "resistivity_times_mean_free_path_along_worst_axis_1e-16_ohm_m2": 18.4}, "ground_state": {"method": "r²SCAN", "program": "dft", "energy_above_hull_meV_per_atom": 39, "magnetic_order": "antiferromagnetic"}, "notes_on_the_results": {"notes": ["The plasma frequency is 6.97 eV in the ab plane and 5.04 along c, with a root mean square of 6.39. On their own k-mesh, these sums have 0.24 states per eV and atom at the Fermi level.", "The resistivity times λ is 10.5 × 10⁻¹⁶ Ω m² in the ab plane and 18.4 along c, with a harmonic mean of 12.3."]}, "run_times": {"this_property": ["r²SCAN single point with band energies, 8 runs (16 atoms, 392 k-points, spin-polarised): from 23 s (bands at 45 k-points) to 87 s (bands at 320 k-points) on 16 vCPUs (AMD EPYC), summing to 7.9 min.", "BoltzTraP2, band interpolation and Boltzmann transport, 4 runs (16 atoms): from 16 s (16 bands, 45 irreducible k-points) to 29 s (18 bands, 576 irreducible k-points) on 4 vCPUs (AMD EPYC), summing to 90 s.", "Together these used 2.2 vCPU-hours."]}}